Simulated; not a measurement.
{"series": "XPS lines: SH on the dangling bonds in a stack of SiO₂ on Si(001)", "what_changes": "the site. The atom with the hole differs too, as each member says", "about": "These values are gathered from the members' own records, and the series may have further members that aren't given here. A pair of members is compared in the methods that have both. The methods disagree on it if two put it in opposite orders, each by more than any stated margin, and it's otherwise too close to tell if one is within that margin. Signs are counted likewise. A percentage is null where the mean size is within the margin. Agreement between methods doesn't show that they're right.", "quantities": [{"quantity": "the change that the defect makes in an atom's O 1s binding energy, in eV, with the defect in charge 0", "methods_and_checks": ["XPS binding energies by ΔSCF in VASP 6.6.1, with plane waves to 420 eV and PAW potentials, in the screened hybrid HSE06, the meta-GGA r²SCAN and the GGA PBEsol, each self-consistent. A binding energy is the total energy with one core electron taken from one atom, less the ground state's, with the atoms held. The valence electrons relax about the hole. The hole is spherical and has no spin, and the other core electrons are frozen, so there are no multiplets, spin–orbit splittings, satellites or widths. The structures were relaxed beforehand in our DFT code's HSE06. The runs have the one k-point (¼, ¼, ¼). The electron leaves the cell, and the hole's periodic images are removed by this study's own solution of Komsa and Pasquarello's model, with the layers' calculated optical permittivities. That leaves a lone hole at its nearest interface, with the thick layer on each side going on for ever, and with any layer of under 8.5 Å between them as it is. No layer has free carriers. The defect has the lowest form that a search found near its site, from starts that were built by rule or proposed by learned potentials. It's named as it was built, and its bonds show what it became. Only a few of the added and near atoms have a hole. Most near ones were picked for a bond to an added atom or for the largest change of their potential in our DFT code, so they aren't typical. Each charge has the spin that a search for lower electronic states found in our DFT code, and keeps it with the hole. Of the charges that stayed at the defect, those given are up to three that HSE06 has lowest as the Fermi level crosses the gap of Si, with the one at its top, and the neutral one of a bare O vacancy. None under −4 was tried, and those over +4 only for some impurities and added protons. The defect's own images are removed by that model too, with static permittivities, and its cell is lined up with the clean stack at the far atoms. Each binding energy is calculated as a difference from the same line in a gas, and put on an absolute scale by the measured O 1s at 539.9 eV in H₂O (as given in Huang, J. Chem. Theory Comput., 20, 7990, 2024). A shift uses no measured value. The valence edge of Si is its bulk's, at the layer's middle in the clean stack, in each functional's own bands, and a crystal's includes spin–orbit coupling. Its distance from this cell's last filled level is our DFT code's, with r²SCAN's for PBEsol. A measurement from the Fermi level is higher by that level's height over the edge. Against measurements, this study's HSE06 values (r²SCAN's at metals) were off on average by 0.32 eV (28.4%) in 55 shifts of atoms at interfaces or defects (with the right sign in 50 of the 51 of 0.3 eV or more), 0.33 eV (12.1%) in 16 shifts between layers (with the right sign in 16 of the 16 of 0.3 eV or more) and 0.42 eV (42% of a typical shift of 1 eV) in 38 lines counted from another element's or from a metal's Fermi level. Our marks are 25% with nine right signs in ten for each of the first two groups, and 0.5 eV for the third. By those, the first misses. Without GeO₂'s values, whose miss led us to change Ge's PAW file, the first group was 0.29 eV (26.6%) off, and the first misses. 49 more measured values have no calculated one. A measured peak's assignment to a bonding is itself often inferred, and some were measured on another shell, as Ga's and Ge's 3d. Of the shifts in the first two groups, O's 12 were 0.50 eV (32.1%) off. As a test of the frozen core, HSE06's shifts between gas molecules were set against all-electron ΔSCF in PySCF: O 1s was, on average over 15 shifts, 0.02 eV (1%) off. Each value is one atom's, in one small model, and atoms of one bonding differ by a few tenths of an eV in a glass. The core is frozen but for the hole."], "members": [{"member": "a dangling bond on Si, backed by three O, with SH (built at H139), 3.3 Å into the amorphous SiO₂ from interface 1: O176, 2.8 Å from the defect's centre, with bonds to two Si", "HSE06": 0.19, "r²SCAN": 0.19, "PBEsol": 0.18}, {"member": "a dangling bond on Si, backed by three Si (a model of the Pb1 centre), with SH (built at H136), 0.4 Å into the amorphous SiO₂ from interface 2: O215, 3.3 Å from the defect's centre, with bonds to two Si", "HSE06": -0.01, "r²SCAN": 0.0, "PBEsol": 0.01}], "agreement": {"margin": 0.1, "all methods": {"on_each_member's_sign": {"agree": 1, "disagree": 0, "too_close_to_tell": 1}, "on_each_pair's_order": {"agree": 1, "disagree": 0}}, "r²SCAN against HSE06": {"on_each_member's_sign": {"agree": 1, "disagree": 0, "too_close_to_tell": 1}, "on_each_pair's_order": {"agree": 1, "disagree": 0}, "mean_difference": 0.005, "mean_absolute_difference_as_percent_of_the_mean_size": null, "mean_absolute_difference_in_changes_between_members_as_percent_of_their_mean_size": 5.0}, "PBEsol against HSE06": {"on_each_member's_sign": {"agree": 1, "disagree": 0, "too_close_to_tell": 1}, "on_each_pair's_order": {"agree": 1, "disagree": 0}, "mean_difference": 0.005, "mean_absolute_difference_as_percent_of_the_mean_size": null, "mean_absolute_difference_in_changes_between_members_as_percent_of_their_mean_size": 15.0}}}, {"quantity": "the added atom's S 2p₃/₂ binding energy from the valence edge of Si, in eV, with the defect in charge 0", "methods_and_checks": ["XPS binding energies by ΔSCF in VASP 6.6.1, with plane waves to 420 eV and PAW potentials, in the screened hybrid HSE06, the meta-GGA r²SCAN and the GGA PBEsol, each self-consistent. A binding energy is the total energy with one core electron taken from one atom, less the ground state's, with the atoms held. The valence electrons relax about the hole. The hole is spherical and has no spin, and the other core electrons are frozen, so there are no multiplets, spin–orbit splittings, satellites or widths. The structures were relaxed beforehand in our DFT code's HSE06. The runs have the one k-point (¼, ¼, ¼). The electron leaves the cell, and the hole's periodic images are removed by this study's own solution of Komsa and Pasquarello's model, with the layers' calculated optical permittivities. That leaves a lone hole at its nearest interface, with the thick layer on each side going on for ever, and with any layer of under 8.5 Å between them as it is. No layer has free carriers. The defect has the lowest form that a search found near its site, from starts that were built by rule or proposed by learned potentials. It's named as it was built, and its bonds show what it became. Only a few of the added and near atoms have a hole. Most near ones were picked for a bond to an added atom or for the largest change of their potential in our DFT code, so they aren't typical. Each charge has the spin that a search for lower electronic states found in our DFT code, and keeps it with the hole. Of the charges that stayed at the defect, those given are up to three that HSE06 has lowest as the Fermi level crosses the gap of Si, with the one at its top, and the neutral one of a bare O vacancy. None under −4 was tried, and those over +4 only for some impurities and added protons. The defect's own images are removed by that model too, with static permittivities, and its cell is lined up with the clean stack at the far atoms. Each binding energy is calculated as a difference from the same line in a gas, and put on an absolute scale by the measured S 2p₃/₂ at 170.2 eV in H₂S (as given in Jolly, Lawrence Berkeley Laboratory report LBL-2565, 1974). A shift uses no measured value. The valence edge of Si is its bulk's, at the layer's middle in the clean stack, in each functional's own bands, and a crystal's includes spin–orbit coupling. Its distance from this cell's last filled level is our DFT code's, with r²SCAN's for PBEsol. A measurement from the Fermi level is higher by that level's height over the edge. Against measurements, this study's HSE06 values (r²SCAN's at metals) were off on average by 0.32 eV (28.4%) in 55 shifts of atoms at interfaces or defects (with the right sign in 50 of the 51 of 0.3 eV or more), 0.33 eV (12.1%) in 16 shifts between layers (with the right sign in 16 of the 16 of 0.3 eV or more) and 0.42 eV (42% of a typical shift of 1 eV) in 38 lines counted from another element's or from a metal's Fermi level. Our marks are 25% with nine right signs in ten for each of the first two groups, and 0.5 eV for the third. By those, the first misses. Without GeO₂'s values, whose miss led us to change Ge's PAW file, the first group was 0.29 eV (26.6%) off, and the first misses. 49 more measured values have no calculated one. A measured peak's assignment to a bonding is itself often inferred, and some were measured on another shell, as Ga's and Ge's 3d. As a test of the frozen core, HSE06's shifts between gas molecules were set against all-electron ΔSCF in PySCF: S 2p was, on average over 2 shifts, 0.52 eV (7%) too large. Each value is one atom's, in one small model, and atoms of one bonding differ by a few tenths of an eV in a glass. The core is frozen but for the hole."], "members": [{"member": "a dangling bond on Si, backed by three O, with SH (built at H139), 3.3 Å into the amorphous SiO₂ from interface 1: S259, added, with bonds to one H and one Si", "HSE06": 163.04, "r²SCAN": 163.31, "PBEsol": 163.46}, {"member": "a dangling bond on Si, backed by three Si (a model of the Pb1 centre), with SH (built at H136), 0.4 Å into the amorphous SiO₂ from interface 2: S259, added, with bonds to one H and one Si", "HSE06": 161.74, "r²SCAN": 162.0, "PBEsol": 162.15}], "agreement": {"margin": 0.1, "all methods": {"on_each_member's_sign": {"agree": 2, "disagree": 0}, "on_each_pair's_order": {"agree": 1, "disagree": 0}}, "r²SCAN against HSE06": {"on_each_member's_sign": {"agree": 2, "disagree": 0}, "on_each_pair's_order": {"agree": 1, "disagree": 0}, "mean_difference": 0.265, "mean_absolute_difference_as_percent_of_the_mean_size": 0.2, "mean_absolute_difference_in_changes_between_members_as_percent_of_their_mean_size": 0.8}, "PBEsol against HSE06": {"on_each_member's_sign": {"agree": 2, "disagree": 0}, "on_each_pair's_order": {"agree": 1, "disagree": 0}, "mean_difference": 0.415, "mean_absolute_difference_as_percent_of_the_mean_size": 0.3, "mean_absolute_difference_in_changes_between_members_as_percent_of_their_mean_size": 0.8}}}, {"quantity": "the change that the defect makes in an atom's Si 2p binding energy, in eV, with the defect in charge 0", "methods_and_checks": ["XPS binding energies by ΔSCF in VASP 6.6.1, with plane waves to 420 eV and PAW potentials, in the screened hybrid HSE06, the meta-GGA r²SCAN and the GGA PBEsol, each self-consistent. A binding energy is the total energy with one core electron taken from one atom, less the ground state's, with the atoms held. The valence electrons relax about the hole. The hole is spherical and has no spin, and the other core electrons are frozen, so there are no multiplets, spin–orbit splittings, satellites or widths. The structures were relaxed beforehand in our DFT code's HSE06. The runs have the one k-point (¼, ¼, ¼). The electron leaves the cell, and the hole's periodic images are removed by this study's own solution of Komsa and Pasquarello's model, with the layers' calculated optical permittivities. That leaves a lone hole at its nearest interface, with the thick layer on each side going on for ever, and with any layer of under 8.5 Å between them as it is. No layer has free carriers. The defect has the lowest form that a search found near its site, from starts that were built by rule or proposed by learned potentials. It's named as it was built, and its bonds show what it became. Only a few of the added and near atoms have a hole. Most near ones were picked for a bond to an added atom or for the largest change of their potential in our DFT code, so they aren't typical. Each charge has the spin that a search for lower electronic states found in our DFT code, and keeps it with the hole. Of the charges that stayed at the defect, those given are up to three that HSE06 has lowest as the Fermi level crosses the gap of Si, with the one at its top, and the neutral one of a bare O vacancy. None under −4 was tried, and those over +4 only for some impurities and added protons. The defect's own images are removed by that model too, with static permittivities, and its cell is lined up with the clean stack at the far atoms. Each binding energy is calculated as a difference from the same line in a gas, and put on an absolute scale by the measured Si 2p at 107.3 eV in SiH₄ (as given in Ozaki, arXiv:1607.05544, 2016). A shift uses no measured value. The valence edge of Si is its bulk's, at the layer's middle in the clean stack, in each functional's own bands, and a crystal's includes spin–orbit coupling. Its distance from this cell's last filled level is our DFT code's, with r²SCAN's for PBEsol. A measurement from the Fermi level is higher by that level's height over the edge. Against measurements, this study's HSE06 values (r²SCAN's at metals) were off on average by 0.32 eV (28.4%) in 55 shifts of atoms at interfaces or defects (with the right sign in 50 of the 51 of 0.3 eV or more), 0.33 eV (12.1%) in 16 shifts between layers (with the right sign in 16 of the 16 of 0.3 eV or more) and 0.42 eV (42% of a typical shift of 1 eV) in 38 lines counted from another element's or from a metal's Fermi level. Our marks are 25% with nine right signs in ten for each of the first two groups, and 0.5 eV for the third. By those, the first misses. Without GeO₂'s values, whose miss led us to change Ge's PAW file, the first group was 0.29 eV (26.6%) off, and the first misses. 49 more measured values have no calculated one. A measured peak's assignment to a bonding is itself often inferred, and some were measured on another shell, as Ga's and Ge's 3d. Of the shifts in the first two groups, Si's 36 were 0.20 eV (10.8%) off. As a test of the frozen core, HSE06's shifts between gas molecules were set against all-electron ΔSCF in PySCF: Si 2p was, on average over 5 shifts, 0.26 eV (12%) too large. Each value is one atom's, in one small model, and atoms of one bonding differ by a few tenths of an eV in a glass. The core is frozen but for the hole."], "members": [{"member": "a dangling bond on Si, backed by three O, with SH (built at H139), 3.3 Å into the amorphous SiO₂ from interface 1: Si138, bonded to the added S, with bonds to three O and one S", "HSE06": 0.42, "r²SCAN": 0.42, "PBEsol": 0.4}, {"member": "a dangling bond on Si, backed by three Si (a model of the Pb1 centre), with SH (built at H136), 0.4 Å into the amorphous SiO₂ from interface 2: Si7, bonded to the added S, with bonds to three Si and one S", "HSE06": 0.27, "r²SCAN": 0.25, "PBEsol": 0.25}], "agreement": {"margin": 0.1, "all methods": {"on_each_member's_sign": {"agree": 2, "disagree": 0}, "on_each_pair's_order": {"agree": 1, "disagree": 0}}, "r²SCAN against HSE06": {"on_each_member's_sign": {"agree": 2, "disagree": 0}, "on_each_pair's_order": {"agree": 1, "disagree": 0}, "mean_difference": -0.01, "mean_absolute_difference_as_percent_of_the_mean_size": 2.9, "mean_absolute_difference_in_changes_between_members_as_percent_of_their_mean_size": 13.3}, "PBEsol against HSE06": {"on_each_member's_sign": {"agree": 2, "disagree": 0}, "on_each_pair's_order": {"agree": 1, "disagree": 0}, "mean_difference": -0.02, "mean_absolute_difference_as_percent_of_the_mean_size": 5.8, "mean_absolute_difference_in_changes_between_members_as_percent_of_their_mean_size": 0.0}}}]}